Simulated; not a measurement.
{"formula": "SrCa3Ir", "space_group": "C2/m", "property": "Mössbauer parameters", "of": {"nucleus": "193Ir"}, "method": {"name": "r²SCAN", "program": "dft", "known_error": "These runs use's own PAW data, which differ from the ground state's."}, "notes": ["Spin–orbit coupling is left out, which can move the gradients at and beside Ir. In our tests it moved some heavy elements' by next to nothing, and Bi's in Bi₂Se₃ by over half."], "values": {"sites": {"Ir": {"isomer_shift_mm_per_s": 2.42, "quadrupole_splitting_mm_per_s": -1.63, "Vzz_1e21_V_per_m2": -10.6, "asymmetry": 0.08, "Vzz_axis": "along c"}}}, "structure": {"cell": {"a": 12.513, "b": 9.052, "c": 8.411, "beta": 131.89}, "sites": [["Sr", "4i", 0.0535, 0, 0.3506], ["Ca", "4i", 0.4477, 0, 0.7626], ["Ca", "8j", 0.2408, 0.3028, 0.8045], ["Ir", "4i", 0.2562, 0, 0.8873]], "relaxed_in": "r²SCAN", "starting_structure": "a calculated one from the Alexandria database"}, "ground_state": {"method": "r²SCAN", "program": "dft", "energy_above_hull_meV_per_atom": null, "magnetic_order": null}, "notes_on_the_results": {"notes": ["The parameters are for atoms at rest. Velocities are for the γ ray of 73 keV. The splitting has the sign of eQVzz, for the ground level's tabulated quadrupole moment Q of +751 mb (Stone, IAEA, INDC(NDS)-0833, 2021).", "By Löwdin's projections in the DFT code, Ir's d orbitals hold 8.41 electrons, and dxy + dx²−y² − (dxz + dyz)/2 − dz² is −0.03, with z along the axis of Vzz. These counts move charge from anions to cations, so they compare only between sites with like neighbours, and to about 0.03 electron. A positive imbalance makes Vzz more positive, but uneven p orbitals, which aren't counted, often outweigh it.", "The isomer shift is against Ir metal, from the density at the nucleus by a straight line that is fitted to the measured shifts of 7 sites. So few sites make the known error itself unsure, and five of them are complex ions, which we calculated in salts of our own choice.", "The remaining notes are on the crystal's structure and ground state.", "We don't give the energy above the hull, which is in doubt."]}, "run_times": {"this_property": ["r²SCAN single point with electric field gradients (10 atoms, 1,210 k-points): 2.0 min on 16 vCPUs (Intel Xeon).", "r²SCAN single point with electric field gradients on a coarser k-mesh as a check (10 atoms, 576 k-points): 2.6 min on 4 vCPUs (Intel Xeon).", "r²SCAN single point (10 atoms, 256 k-points): 17 s on 16 vCPUs (AMD EPYC).", "Together these used 47 vCPU-minutes."]}}